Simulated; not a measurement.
{"formula": "CsPu2O6", "space_group": "P-1", "property": "relaxed structure and formation energy", "method": {"name": "r²SCAN+U (U = 1 eV on Pu)", "program": "dft", "known_error": "On 18 oxides and halides of Np and Pu in our tests, each left out of the fit of its elements' energies, it missed measured formation enthalpies by 0.04 eV per atom on average, but, partly against estimated enthalpies, it put some halides 0.05 to 0.27 too low."}, "notes": ["A learned potential took the relaxation's first steps, and DFT finished it. No distortion of lower symmetry was looked for, except any that an order of spins or orbitals brings, so the crystal may be unstable against one.", "The values with spin–orbit coupling rest on a further run, with no atom moved and the spins started along c. All the others leave it out.", "The hull is built from a list of measured and predicted phases of these elements, in the same method. Most of those were relaxed by a learned potential and then loosely by DFT, which in a few left the potential's cell as it was.", "The energies of the metals with a U, and of O₂, F₂ and Cl₂, each have a shift that is fitted to measured formation enthalpies.", "The density takes Pu's mass number as 244.", "A label such as Pu1 counts that element's sites, in the structure's order.", "The formation energy is relative to bcc Cs, Pu's fitted energy and O₂'s fitted energy.", "The moments on plutonium are the spins alone, without the orbital moment, which opposes the spin and is usually as large or larger. The real moments on plutonium, and their order, may be quite different, or they may vanish.", "Plutonium has no stable isotope, so this crystal is radioactive.", "The formation energy isn't corrected for spin–orbit coupling.", "In our tests on NpO₂ and PuO₂, the gap in r²SCAN+U was 0.9 to 1.4 eV too narrow (against the measured gaps in McCleskey et al., J. Appl. Phys. 113, 013515, 2013).", "With spin–orbit coupling a gap in r²SCAN+U is usually too narrow, so it needn't be nearer the real one than the gap without.", "r²SCAN+U can choose the wrong magnetic order, or give one to a crystal that really has none.", "With a U, an order of the f orbitals can distort a crystal far more than it really does."], "caution": "Some of these results are doubtful; see the notes after them.", "structure": {"cell": {"a": 7.89, "b": 7.898, "c": 7.9, "alpha": 90.08, "beta": 119.88, "gamma": 119.77}, "sites": [["Cs", "2i", 0.2486, 0.6086, 0.3717], ["Pu", "1a", 0, 0, 0], ["Pu", "1b", 0, 0, 0.5], ["Pu", "1d", 0.5, 0, 0], ["Pu", "1e", 0.5, 0.5, 0], ["O", "2i", 0.1348, 0.0691, 0.3367], ["O", "2i", 0.2105, 0.922, 0.0596], ["O", "2i", 0.2108, 0.2901, 0.6583], ["O", "2i", 0.285, 0.9338, 0.7149], ["O", "2i", 0.2918, 0.339, 0.0843], ["O", "2i", 0.3665, 0.6662, 0.9432]], "relaxed_in": "r²SCAN+U (U = 1 eV on Pu)", "before_relaxation": {"source": "a calculated one from the Alexandria database", "space_group": "Fd-3m", "origin_choice": 2, "cell": {"a": 11.117}, "sites": [["Cs", "8a", 0.125, 0.125, 0.125], ["Pu", "16d", 0.5, 0.5, 0.5], ["O", "48f", 0.4345, 0.125, 0.125]]}}, "values": {"formation_energy_eV_per_atom": -2.709, "energy_above_hull_meV_per_atom": 63, "band_gap_eV": 1.22, "gap_is_direct": false, "least_direct_gap_eV": 1.28, "density_g_per_cm3": 6.81, "volume_Å3_per_atom": 19.43, "magnetic_order": "ferromagnetic", "kind_of_order_is_decided_in_this_method": true, "net_moment_μB_per_formula_unit": 5.0, "band_gap_with_spin_orbit_eV": 1.11, "dimensions_of_bonding": 3, "is_polar": false, "nearest_neighbours_Å": {"Pu–O": 1.88, "Cs–O": 3.36}, "neighbours": {"Cs": "18 O at 3.36 to 4.22 Å", "Pu1 and Pu3": "6 O (2 at 1.88 to 1.90 and 4 at 2.24 to 2.34 Å, the nearest two 180° apart) [PuO₆ octahedron, uneven bonds]", "Pu2 and Pu4": "6 O (4 at 1.93 to 1.98 and 2 at 2.31 to 2.36 Å) [PuO₆ octahedron, uneven bonds, angles 87 to 93°]", "O1 and O2": "2 Pu (1 at 1.90 to 1.97 and 1 at 2.26 to 2.34 Å) (137 to 138° apart) and 2 Cs at 3.46 to 3.87 Å", "O3": "2 Pu at 1.93 and 2.31 Å (138° apart) and 3 Cs (1 at 3.39, 1 at 3.98 and 1 at 4.06 Å)", "O4": "2 Pu at 1.88 and 2.36 Å (137° apart) and 1 Cs at 3.54 Å", "O5 and O6": "2 Pu (1 at 1.94 to 1.98 and 1 at 2.24 to 2.29 Å) (138° apart) and 2 Cs (1 at 3.36 to 3.46 and 1 at 3.84 to 3.91 Å)"}, "shortest_distances_of_other_pairs_Å": {"Pu–Pu": 3.94}, "lowest_mixture_of_other_formulas": [{"formula": "CsPuO4", "space_group": "P2_1/c", "share_of_atoms": 0.667, "formation_energy_eV_per_atom": -2.352, "structure_is_by_analogy": true}, {"formula": "PuO2", "space_group": "Fm-3m", "share_of_atoms": 0.333, "formation_energy_eV_per_atom": -3.613, "structure_is_from": "the Materials Project"}], "energy_above_that_mixture_meV_per_atom": 63}, "notes_on_the_results": {"notes": ["The crystal's relaxation began in space group Fd-3m with 18 atoms in the primitive cell, and didn't keep that symmetry.", "Through its 6 O, each Pu shares corners with 6 Pu (Pu–O–Pu 137 to 138°). That count leaves out Cs.", "No other structure of this formula was found to lie lower.", "Occupations of the f shells' natural orbitals, out of 1 for each spin, with U = 1 eV on Pu: Pu2, majority 0.99, 0.98, 0.56, 0.51, 0.27, 0.18, 0.17 and minority 0.37, 0.33, 0.17, 0.15, 0.12, 0.08, 0.00; Pu1, majority 0.99, 0.98, 0.96, 0.59, 0.25, 0.23, 0.11 and minority 0.34, 0.17, 0.15, 0.07, 0.05, 0.03, 0.00; Pu3, majority 0.99, 0.98, 0.96, 0.59, 0.26, 0.24, 0.10 and minority 0.36, 0.17, 0.16, 0.07, 0.05, 0.03, 0.00; Pu4, majority 0.99, 0.98, 0.57, 0.51, 0.26, 0.20, 0.17 and minority 0.35, 0.32, 0.16 × 2, 0.12, 0.08, 0.00. These 5f orbitals are found without spin–orbit coupling, which would mix them, so the real states are combinations of them.", "The electrons with a U may settle in several states, and this is the lowest that a search found in this cell. The orbitals with a U have less symmetry than the starting structure, and the atoms were free to follow.", "The band gap is indirect, from Γ to the zone-boundary point k = (0.5, −0.5, 0). Both edges of the gap belong to the majority spin. The least direct gap within one spin lies at Γ. Here k is in the reciprocal axes of the conventional cell."]}, "run_times": {"relaxation_and_ground_state": ["The learned potential PET-OMat, first guess at the structure, which DFT may not use (18 atoms): 7 s on 4 vCPUs (Intel Xeon).", "r²SCAN+U single point, 5 runs (18 atoms, 3×3×3 k-mesh): from 42 s to 5.0 min (both of those: spin-polarised) on 4 vCPUs (Intel Xeon), summing to 11 min.", "r²SCAN+U single point, 47 runs (spin-polarised): from 26 s (18 atoms, 3×3×3 k-mesh, light settings) to 16 min (36 atoms, 72 k-points) on 16 vCPUs, summing to 2.2 h.", "r²SCAN+U search for the lowest filling of the orbitals, 3 runs (18 atoms, spin-polarised, light settings): from 2.3 min (12 k-points) to 26 min (2×2×2 k-mesh) on 4 vCPUs (Intel Xeon), summing to 34 min.", "r²SCAN+U relaxation, with its SCF unconverged (18 atoms, 4×4×4 k-mesh, spin-polarised, 5 steps): 7.1 min on 16 vCPUs (Intel Xeon).", "r²SCAN+U relaxation, 3 runs (spin-polarised): from 6.6 min (18 atoms, 3×3×3 k-mesh, 9 steps) to 79 min (18 atoms, 4×4×4 k-mesh, 21 steps) on 16 vCPUs (Intel Xeon), summing to 1.7 h.", "r²SCAN+U single point with band energies, 3 runs (18 atoms, spin-polarised): from 69 s (3×3×3 k-mesh, bands at 17 k-points) to 5.2 min (144 k-points, bands at 30 k-points) on 16 vCPUs (Intel Xeon), summing to 9.6 min.", "r²SCAN+U+SOC single point with band energies, 2 runs (18 atoms, 3×3×3 k-mesh): 12 min (bands at 17 k-points) and 49 min (with a search for the band edges over many further k-points) on 16 vCPUs.", "Together these used 86 vCPU-hours."]}}